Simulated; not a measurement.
{"property": "XPS core-level shifts at a defect", "host": "α-Al₂O₃", "formula": "Al2O3", "space_group": "R-3c", "defect": "Cl on a site of O next to Ge on a site of Al", "symbol": "Cl_O–Ge_Al(-2)", "charge": -2, "series": ["Core-level shifts of Cl in α-Al₂O₃", "Core-level shifts of Ge in α-Al₂O₃", "Core-level shifts of the host's atoms around a guest on a site of O next to Ge on a site of Al in α-Al₂O₃"], "method": "Every value is calculated by DFT, and not measured, in the plane-wave PAW program VASP 6.6.1. The cell has 190 sites, on a lattice from r²SCAN in our DFT code, with one mean-value k-point, a cutoff of 410 eV, a finer grid for the density than usual and the PAW files Al_GW, Cl_GW, Ge_d_GW and O. The start is the lowest state of this charge in an earlier search of many sites, shapes and spins, in r²SCAN and HSE06. Its relaxation is in the meta-GGA r²SCAN, as a closed shell. That state's bonds, charges and core levels are used to choose at most three atoms, within 5.5 Å of the defect. On that structure, r²SCAN, the screened hybrid HSE06 and the GGA PBEsol give each one's binding energy as the difference of two total energies (ΔSCF), without and with a whole core hole. Its electron leaves the cell, the valence electrons relax, and the atoms and the other core electrons are held. The hole has no spin, and there is no spin–orbit coupling. Such an energy holds a constant of the PAW file, so only its shift is given, from a reference in the same supercell. Our own code aligns each cell with the perfect one by its far atoms' core levels, and takes out the potential of a charged defect's images, as Kumagai and Oba's point charges (Phys. Rev. B 89, 195205) in the crystal's calculated static permittivity. Bader charges are from critic2, with the smooth valence density summed in the whole density's basins, so they can differ from all-electron ones. The warm-ups start from neutral atoms' density, which in a charged cell draws a harmless warning from VASP's mixer (BRMIX).", "definitions": "A positive shift is to a higher binding energy. It's that between two peaks of one sample, with one Fermi level, in the limit of few defects. A defect that moves the Fermi level also moves all the peaks together, which isn't counted. A charged defect's own potential is counted, with no screening by free carriers or by a nearby defect of the other sign. The initial-state part is from the Kohn–Sham core level in the ground state, and the screening part is the rest, which is negative where the electrons screen the hole better than at the reference. The final state is the one that an SCF with a closed shell reached, and there are no satellites, widths or intensities. Few atoms lie beside a dilute defect, so a shift doesn't show that its peak could be seen. A small v is a vacancy.", "lab_check": "This method missed its lab check, whose mark was a mean miss of 25%. On 36 shifts of a host's atom with one or two known bonds changed, r²SCAN's mean miss was 0.63 eV, or 56% of the measured shifts' mean size (59% in HSE06 and 52% in PBEsol). Of the 34 that were measured at 0.3 eV or more, it gave 33 the right sign and 1 almost no shift, but it gave the smaller shift of Si–H in silicon the wrong sign. All are lines of O, C, Si, Ge or As, so no metal's line was checked, and none was measured at a lone defect in a bulk crystal. They are of the same bond at a surface, at an interface or in a film, where its strain, screening and charge differ. Our shift was too large in 13 of the 14 where our defect was charged (mostly O–H), and too small in 15 of the 22 where it was neutral. On 6 shifts between two forms of a guest, mostly in heavily doped or implanted samples, r²SCAN's mean miss was 2.55 eV (89%), with every sign right. Most of that miss is from two shifts in SiO₂ between forms of opposite charge, which it made about 2.5 times too large.", "known_error": "In our tests in r²SCAN, a cell about twice as large moved 35 shifts at 16 charged defects by a mean 0.02 eV (1.5% of their mean size) and at most 0.08, and 12 shifts at 6 neutral ones by a mean 0.04 eV (6%) and at most 0.15, at a deep defect in silicon. A cutoff of 600 eV with harder PAW files for the light elements moved 20 shifts by a mean 0.01 eV (0.7%). Like atoms' core levels in the perfect cells differ by up to 0.04 eV, and mostly by under 0.01, so a shift of under 0.1 eV means little. Searching 61 defects again, with three times the random moves, found a lower state at 7 of their 183 stable charges (4%).", "notes": ["In our tests on a few gas molecules, the frozen core of this PAW file for Al put two Al 2p shifts a mean 0.15 eV (12%) off all-electron ΔSCF's in PySCF."], "lines": [{"line": "Cl 2p", "atom": "Cl1", "which": "the defect's own Cl", "neighbours_in_r²SCAN": "3 Al at 2.11 to 2.22 Å, 1 Ge at 2.65 Å and 3 O at 2.71 to 2.73 Å", "Bader_charge_in_r²SCAN_e": -0.93, "against": "the line of Cl_O(+1) in the same crystal", "shift_eV": {"r²SCAN": -2.21, "HSE06": -2.18, "PBEsol": -2.12}, "agreement_between_methods": "The three methods agree on the sign. They span 0.09 eV, or 4% of their mean size.", "parts_in_r²SCAN_eV": {"initial_state": -2.02, "screening": -0.19}, "alignment_and_images_included_in_r²SCAN_eV": -0.98, "reference_sites_in_r²SCAN": [{"neighbours": "4 Al at 2.13 to 2.26 Å and 8 O at 2.66 to 2.76 Å", "Bader_charge_e": -0.91}]}, {"line": "Ge 2p", "atom": "Ge2", "which": "the defect's own Ge", "neighbours_in_r²SCAN": "3 O at 2.05 to 2.11 Å, 1 Al at 2.46 Å and 1 Cl at 2.65 Å", "Bader_charge_in_r²SCAN_e": 0.14, "against": "the line of Ge_Al(+1) in the same crystal", "shift_eV": {"r²SCAN": -5.93, "HSE06": -5.95, "PBEsol": -5.53}, "agreement_between_methods": "The three methods agree on the sign. They span 0.42 eV, or 7% of their mean size.", "parts_in_r²SCAN_eV": {"initial_state": -5.28, "screening": -0.65}, "alignment_and_images_included_in_r²SCAN_eV": -0.89, "reference_sites_in_r²SCAN": [{"neighbours": "6 O at 1.85 to 1.96 Å", "Bader_charge_e": 2.52}]}, {"line": "Al 2p", "atom": "Al9", "which": "the Al whose bonds the defect changes most, or one of several such, which is on or near a site of its own, 2.5 Å from the nearest part of the defect", "neighbours_in_r²SCAN": "4 O at 1.84 to 2.37 Å", "Bader_charge_in_r²SCAN_e": 2.41, "against": "the line of Al in the perfect crystal", "note": "With the hole the far atoms feel only part of the charge that they do of a hole in the perfect crystal (71% in r²SCAN, 68% in HSE06 and 65% in PBEsol). So some charge may have fallen towards that hole, or another final state may lie close by, and this shift is less sure.", "shift_eV": {"r²SCAN": -1.62, "HSE06": -1.53, "PBEsol": -1.58}, "agreement_between_methods": "The three methods agree on the sign. They span 0.09 eV, or 6% of their mean size.", "parts_in_r²SCAN_eV": {"initial_state": -1.01, "screening": -0.61}, "alignment_and_images_included_in_r²SCAN_eV": -0.51, "reference_sites_in_r²SCAN": [{"neighbours": "6 O at 1.86 to 1.97 Å", "Bader_charge_e": 2.52}]}], "structure_in_r²SCAN": {"shape": "One Cl lies on a 4-fold site of O, with 3 Al at 2.11 to 2.22 Å, 1 Ge at 2.65 Å and 3 O at 2.71 to 2.73 Å. One Ge lies 0.84 Å from a 6-fold site of Al, with 3 O at 2.05 to 2.11 Å, 1 Al at 2.46 Å and 1 Cl at 2.65 Å. Those two atoms are 2.65 Å apart.", "largest_force_eV_per_Å": 0.02, "triplet_above_the_closed_shell_at_this_structure_and_k_point_eV": 1.73, "nearest_and_most_shifted_atoms": {"columns": "atom, x, y and z (Å from the defect's middle), Bader charge (e), and initial-state shift (eV; Al 2p, Cl 2p, Ge 2p and O 1s) from its own site in the perfect crystal, or for one of the defect's own atoms from its reference", "rows": ["Cl1 0.812 -0.038 1.047 -0.93 -2.02", "Ge2 -0.811 0.038 -1.047 +0.14 -5.28", "O3 -2.857 0.068 -1.117 -1.63 -1.50", "O4 0.175 -1.793 -1.075 -1.62 -1.16", "O5 0.474 1.703 -1.175 -1.62 -1.38", "Al6 1.788 -1.574 2.113 +2.50 -0.52", "Al7 1.816 1.597 0.091 +2.50 -0.66", "Al8 -0.895 -0.029 2.463 +2.51 -0.95", "Al9 -0.762 -0.027 -3.510 +2.41 -1.01", "O10 -1.511 -1.405 1.349 -1.65 -1.73", "O11 2.457 0.138 -1.116 -1.68 -0.57", "O12 0.226 -1.402 3.335 -1.67 -0.69", "O13 -1.586 1.327 1.405 -1.66 -1.91", "O14 2.438 -0.175 3.343 -1.69 -0.48", "O15 0.002 1.451 3.322 -1.68 -0.71", "O16 3.343 -1.320 1.137 -1.68 -0.44", "O17 -4.692 1.445 -1.071 -1.67 -1.12", "O18 0.035 1.275 -5.403 -1.67 -1.07", "O19 0.017 -1.324 -5.394 -1.67 -1.05"]}, "references": {"Cl_O(+1)": "One Cl lies on a 4-fold site of O, with 4 Al at 2.13 to 2.26 Å and 8 O at 2.66 to 2.76 Å.", "Ge_Al(+1)": "One Ge lies on a 6-fold site of Al, with 6 O at 1.85 to 1.96 Å."}, "primitive_cell_Å": ["-4.7596 0.0000 0.0000", "2.3798 -4.1219 0.0000", "-2.3798 1.3740 4.3321"], "supercell_matrix": [[-2, -3, -1], [0, 2, -1], [3, 0, -1]], "nearest_image_Å": 12.7}, "run_times": ["r²SCAN relaxation in VASP, with core levels and a triplet's single point, 3 runs (190 atoms): 701 to 1,007 s each on 16 vCPUs (AMD EPYC).", "r²SCAN relaxation of the perfect cell in VASP, with core levels (190 atoms): 185 s on 16 vCPUs (Intel Xeon).", "r²SCAN single point in VASP, and its Bader charges in critic2, 4 runs (190 atoms): 328 to 443 s each on 16 vCPUs (AMD EPYC, Intel Xeon).", "r²SCAN single points without a core hole and with each, in VASP, from a semilocal warm-up, 5 runs (190 atoms): 386 to 674 s each on 16 vCPUs (AMD EPYC, Intel Xeon).", "HSE06 single point without a core hole, in VASP, from a semilocal warm-up, 4 runs (190 atoms): 898 to 1,284 s each on 16 vCPUs (AMD EPYC).", "HSE06 single point with a core hole, in VASP, from a semilocal warm-up, 7 runs (190 atoms): 913 to 1,329 s each on 16 vCPUs (AMD EPYC, Intel Xeon).", "PBEsol single points without a core hole and with each, in VASP, from a semilocal warm-up, 5 runs (190 atoms): 163 to 423 s each on 16 vCPUs (AMD EPYC).", "PBEsol single point without a core hole, in VASP, from a semilocal warm-up (190 atoms): 137 s on 16 vCPUs (AMD EPYC)."]}